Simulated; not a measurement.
{"material": "amorphous SiO₂/largely crystalline HfO₂ with an oxide layer of 75% Al and 25% Ca", "family": "dipole layers between amorphous silica and largely crystalline hafnia", "design": {"dopant": "Ca", "codopant": "Al", "share": 75}, "added_cations_1e14_per_cm2": {"Al": 5.44, "Ca": 1.81}, "method": "Learned potentials made this structure. NEP89 quenched the two films, and PET-MAD relaxed them, and then, with every mass set to 25 u, melted the middle of the stack at 5000 K, held it at 3200 K for 4.5 ps, cooled it to 1400 K in 9 ps and then to 100 K, and relaxed it. r²SCAN at 500 eV (PAW, Γ point, dipole correction) then relaxed it for up to 12 steps, towards 0.12 eV/Å. Atoms tagged 0 stayed where the potentials put them, and those tagged 2 moved as one body. The undoped stacks' and crystalline oxides' values were calculated beforehand in the DFT code, with the same PAW files. A threshold shift is the vacuum step of a blank, which is the same stack with a layer of HfO₂, less this stack's.", "check_against_measurements": "This method missed its check: for six elements, differences between mean shifts were 0.32 V off, where 0.25 was allowed and predicting no change gives 0.44. That supports a large change's direction, and not its size. The other quantities are unchecked. Measured with Al alone, in other stacks: +40 mV for each 10¹⁴/cm² (Suarez-Segovia et al., IEEE Electron Device Letters), and +0.12 V for 0.56 nm of its oxide (Zheng et al., IEEE Transactions on Electron Devices, 2022). No measured shift was compared for Ca.", "limits": "There is no silicon channel, gate metal or fixed charge, and the layer was put at the interface by hand. The potentials have no explicit long-range electrostatics. PET-MAD's energies favour large dipoles more than r²SCAN's do, so it probably exaggerates differences between layers. The slab's free faces can set its gap. The melt's height is fixed by an assumed volume for each oxide, which the added thickness mostly repeats.", "note": "This is one small glass. Its step scatters from glass to glass by 0.6 to 1.2 V, depending on the layer, so only the mean of many is a prediction. A state's shares are as the DFT code divides it among the atoms, and another division would give other shares.", "zero_of_the_shifts": "The blank only adds HfO₂ to HfO₂, which should shift nothing, yet its vacuum step lies 0.26 ± 0.05 V from that of the stack with no layer, for an unknown cause. So the zero of these shifts is unsure by about that much, and those from the blank were mostly more negative than the measured ones. This layer's mean shift is negative from the blank and positive from the stack with no layer, so the calculation doesn't show which way it moves a threshold.", "threshold_shift_of_all_cells_V": {"mean": -0.211, "standard_error": 0.076, "cells": 126, "mean_from_the_stack_with_no_layer": 0.06}, "r2SCAN": {"vacuum_step_hafnia_less_silica_eV": -2.528, "slab_gap_eV": 3.52, "highest_filled_state_shares": {"Si": 0.04, "O": 0.95, "Hf": 0.0, "Al": 0.01, "Ca": 0.0}, "lowest_empty_state_shares": {"Si": 0.0, "O": 0.39, "Hf": 0.61, "Al": 0.0, "Ca": 0.0}, "threshold_shift_V": 0.663, "largest_force_left_eV_per_angstrom": 0.052, "dopants": {"Al": {"effective_coordination_number": 3.93, "oxygen_bond_angstrom": 1.766, "share_of_its_oxygens_on_Si": 0.71, "share_of_its_oxygens_on_Hf": 0.33}, "Ca": {"effective_coordination_number": 4.9, "oxygen_bond_angstrom": 2.411, "share_of_its_oxygens_on_Si": 0.92, "share_of_its_oxygens_on_Hf": 0.25}}, "Si_O_Si_bridges": 38, "oxygens_on_one_Si": 20, "O_O_bonds": 0}, "structure_from_the_learned_potentials": {"cell_angstrom": [10.5, 10.5, 29.0], "elements": "Si O O O O Si O Si O O O O O O O O Si O O O O Si Si O Si Si Si Si O O O O O O O O O Si O O O Si Si O O O Si O Si Si Si Si O O Si O O O O O O O Si Si O O Si Si O Si O O O O O O O Hf O O O O O O Hf Hf Hf Hf Hf Hf Hf O O Hf Hf Hf Hf Hf Hf Hf Hf Hf Hf O O O O O Hf O O O Hf O O Hf O O O O O O O O O O O O O Hf O O Hf O O O O O Hf O O O O O O Al O Ca Al O O O O Al Al Al O O Ca O Al O O", "tags": "0000011001100101111111111000100010000001101111100111010010010100111111102211121211121211122221211111122122122111212211122212221222112222111221121111111111111111111", "positions_angstrom": [[9.438, 1.567, 7.587], [3.667, 6.087, 7.747], [10.252, 8.343, 5.967], [7.912, 2.169, 7.74], [0.241, 3.894, 8.869], [0.412, 9.307, 11.936], [2.653, 2.384, 13.01], [0.986, 3.529, 7.495], [6.335, 0.138, 7.502], [6.416, 5.047, 11.865], [6.484, 8.325, 13.018], [3.45, 8.221, 9.27], [4.907, 9.695, 5.61], [1.826, 2.324, 10.536], [9.073, 8.654, 8.466], [3.804, 4.074, 11.145], [10.226, 5.695, 16.239], [6.192, 10.271, 11.099], [8.251, 3.899, 13.246], [5.517, 10.103, 16.765], [1.979, 8.815, 12.084], [7.186, 9.206, 11.827], [3.155, 2.661, 11.462], [1.74, 6.399, 13.116], [9.912, 4.822, 9.928], [6.342, 1.71, 7.857], [2.511, 9.424, 8.68], [1.383, 8.343, 6.17], [10.484, 9.553, 13.526], [2.467, 2.821, 7.618], [5.47, 8.047, 7.55], [5.261, 2.635, 7.041], [6.787, 2.377, 11.693], [9.355, 0.16, 6.807], [1.267, 4.969, 6.821], [10.402, 2.577, 6.731], [9.43, 6.233, 9.207], [3.481, 10.419, 6.022], [10.253, 1.352, 8.981], [1.868, 10.375, 9.734], [5.311, 6.335, 9.624], [2.72, 5.62, 6.5], [4.52, 0.482, 15.793], [2.893, 0.372, 15.856], [5.881, 1.823, 9.383], [8.295, 10.192, 12.507], [0.403, 5.611, 12.673], [7.583, 8.795, 6.222], [6.082, 9.27, 6.687], [5.813, 1.343, 10.909], [2.848, 7.496, 12.717], [9.118, 7.766, 9.814], [2.229, 6.995, 5.737], [0.282, 0.384, 11.471], [9.071, 9.065, 6.878], [2.196, 9.582, 5.452], [2.209, 2.908, 15.856], [1.453, 8.596, 7.776], [3.56, 4.339, 5.834], [7.796, 8.147, 10.721], [3.37, 10.364, 7.662], [10.295, 8.293, 10.842], [4.518, 7.212, 8.559], [3.714, 2.834, 6.521], [0.457, 5.223, 11.1], [8.628, 4.044, 10.592], [9.164, 0.042, 13.851], [7.501, 3.852, 11.803], [3.519, 8.284, 13.96], [0.88, 1.082, 10.124], [4.241, 1.424, 11.345], [3.457, 1.497, 5.591], [0.29, 9.81, 21.522], [3.795, 2.036, 21.73], [1.261, 6.301, 16.351], [0.009, 0.518, 17.518], [5.676, 0.802, 19.634], [7.293, 0.564, 23.111], [5.537, 3.669, 19.83], [7.289, 9.809, 21.524], [3.753, 1.269, 18.13], [1.847, 5.87, 19.282], [0.428, 2.969, 18.053], [5.541, 6.97, 23.542], [7.448, 4.719, 19.458], [3.793, 0.562, 23.109], [9.131, 2.019, 18.25], [7.281, 10.028, 19.461], [2.093, 7.345, 17.951], [2.042, 8.401, 22.006], [9.042, 3.154, 22.026], [9.04, 4.528, 23.495], [2.043, 1.714, 23.546], [8.876, 7.204, 18.256], [5.542, 8.4, 22.006], [0.246, 9.822, 19.351], [1.796, 1.522, 17.381], [5.626, 2.206, 18.173], [5.45, 7.771, 17.643], [3.647, 4.719, 19.39], [3.708, 10.104, 19.376], [7.291, 5.82, 23.121], [3.791, 5.821, 23.12], [5.552, 8.722, 19.672], [9.041, 6.969, 23.541], [5.54, 9.775, 23.473], [8.278, 10.048, 15.111], [2.039, 4.528, 23.495], [5.543, 3.152, 22.027], [6.882, 6.325, 18.358], [9.027, 5.925, 19.89], [1.838, 0.557, 19.307], [0.291, 5.82, 23.119], [9.783, 4.297, 15.556], [3.79, 4.56, 21.541], [0.292, 0.564, 23.109], [9.063, 0.653, 19.688], [7.483, 8.781, 17.722], [4.069, 6.39, 18.243], [0.291, 4.562, 21.54], [5.541, 4.528, 23.495], [7.292, 4.562, 21.54], [2.069, 8.618, 19.858], [0.292, 2.038, 21.731], [9.044, 9.773, 23.474], [2.04, 6.97, 23.54], [4.953, 10.393, 14.337], [3.792, 7.284, 21.724], [0.291, 7.283, 21.723], [9.042, 8.399, 22.006], [9.947, 5.4, 17.838], [9.072, 3.333, 19.892], [2.044, 3.152, 22.026], [9.043, 1.712, 23.548], [7.291, 7.283, 21.723], [7.294, 2.038, 21.732], [3.77, 4.47, 14.603], [7.426, 3.325, 17.978], [0.32, 4.52, 19.447], [5.545, 1.713, 23.548], [2.043, 9.775, 23.475], [2.136, 3.471, 19.909], [8.914, 8.631, 19.868], [3.787, 9.809, 21.521], [5.062, 2.05, 16.008], [2.28, 3.671, 14.156], [0.223, 8.225, 18.066], [2.704, 0.074, 13.531], [3.928, 3.496, 15.992], [0.675, 4.117, 13.45], [3.557, 8.804, 17.777], [9.596, 6.337, 13.148], [5.77, 7.685, 15.661], [9.643, 3.323, 14.107], [4.864, 5.52, 11.106], [7.296, 10.046, 16.481], [4.253, 3.798, 17.685], [3.997, 6.821, 11.885], [7.669, 6.342, 14.061], [7.47, 0.874, 17.654], [5.221, 8.599, 14.238], [9.659, 1.568, 14.118], [9.03, 6.823, 16.127]]}, "structure_after_r2SCAN": {"cell_angstrom": [10.5, 10.5, 29.0], "elements": "Si O O O O Si O Si O O O O O O O O Si O O O O Si Si O Si Si Si Si O O O O O O O O O Si O O O Si Si O O O Si O Si Si Si Si O O Si O O O O O O O Si Si O O Si Si O Si O O O O O O O Hf O O O O O O Hf Hf Hf Hf Hf Hf Hf O O Hf Hf Hf Hf Hf Hf Hf Hf Hf Hf O O O O O Hf O O O Hf O O Hf O O O O O O O O O O O O O Hf O O Hf O O O O O Hf O O O O O O Al O Ca Al O O O O Al Al Al O O Ca O Al O O", "tags": "0000011001100101111111111000100010000001101111100111010010010100111111102211121211121211122221211111122122122111212211122212221222112222111221121111111111111111111", "positions_angstrom": [[9.438, 1.567, 7.587], [3.667, 6.087, 7.747], [10.252, 8.343, 5.967], [7.912, 2.169, 7.74], [0.241, 3.894, 8.869], [0.426, 9.275, 11.898], [2.664, 2.39, 12.962], [0.986, 3.529, 7.495], [6.335, 0.138, 7.502], [6.42, 5.017, 11.841], [6.474, 8.267, 12.934], [3.45, 8.221, 9.27], [4.907, 9.695, 5.61], [1.829, 2.322, 10.509], [9.073, 8.654, 8.466], [3.839, 4.045, 11.078], [10.21, 5.601, 16.122], [6.169, 10.235, 11.048], [8.25, 3.866, 13.196], [5.512, 10.056, 16.682], [1.989, 8.771, 12.036], [7.17, 9.166, 11.761], [3.166, 2.652, 11.416], [1.737, 6.362, 13.098], [9.901, 4.818, 9.908], [6.342, 1.71, 7.857], [2.511, 9.424, 8.68], [1.383, 8.343, 6.17], [10.463, 9.478, 13.47], [2.467, 2.821, 7.618], [5.47, 8.047, 7.55], [5.261, 2.635, 7.041], [6.784, 2.334, 11.68], [9.355, 0.16, 6.807], [1.267, 4.969, 6.821], [10.402, 2.577, 6.731], [9.43, 6.233, 9.207], [3.481, 10.419, 6.022], [10.253, 1.352, 8.981], [1.874, 10.374, 9.737], [5.331, 6.339, 9.613], [2.72, 5.62, 6.5], [4.539, 0.423, 15.678], [2.913, 0.333, 15.714], [5.865, 1.827, 9.377], [8.286, 10.154, 12.422], [0.398, 5.586, 12.644], [7.583, 8.795, 6.222], [6.082, 9.27, 6.687], [5.805, 1.312, 10.887], [2.842, 7.454, 12.682], [9.118, 7.753, 9.79], [2.229, 6.995, 5.737], [0.304, 0.366, 11.465], [9.071, 9.065, 6.878], [2.196, 9.582, 5.452], [2.237, 2.871, 15.771], [1.453, 8.596, 7.776], [3.56, 4.339, 5.834], [7.785, 8.106, 10.678], [3.37, 10.364, 7.662], [10.295, 8.276, 10.81], [4.518, 7.212, 8.559], [3.714, 2.834, 6.521], [0.449, 5.214, 11.076], [8.62, 4.02, 10.559], [9.159, -0.022, 13.766], [7.494, 3.812, 11.76], [3.518, 8.248, 13.92], [0.882, 1.079, 10.114], [4.234, 1.387, 11.337], [3.457, 1.497, 5.591], [0.313, 9.72, 21.378], [3.818, 1.946, 21.586], [1.247, 6.194, 16.224], [0.044, 0.43, 17.385], [5.699, 0.706, 19.505], [7.316, 0.474, 22.967], [5.565, 3.564, 19.704], [7.312, 9.72, 21.38], [3.772, 1.188, 18.012], [1.862, 5.77, 19.133], [0.446, 2.886, 17.922], [5.564, 6.881, 23.398], [7.47, 4.621, 19.313], [3.816, 0.472, 22.966], [9.156, 1.934, 18.097], [7.312, 9.947, 19.323], [2.098, 7.245, 17.804], [2.064, 8.311, 21.863], [9.065, 3.064, 21.882], [9.063, 4.438, 23.352], [2.066, 1.624, 23.402], [8.887, 7.114, 18.134], [5.565, 8.311, 21.862], [0.266, 9.741, 19.2], [1.826, 1.448, 17.258], [5.652, 2.108, 18.043], [5.461, 7.663, 17.544], [3.664, 4.623, 19.255], [3.731, 10.005, 19.229], [7.314, 5.731, 22.977], [3.814, 5.731, 22.977], [5.57, 8.625, 19.537], [9.064, 6.88, 23.398], [5.563, 9.685, 23.33], [8.274, 9.977, 15.016], [2.062, 4.438, 23.351], [5.566, 3.063, 21.883], [6.894, 6.229, 18.246], [9.042, 5.834, 19.776], [1.865, 0.461, 19.175], [0.314, 5.73, 22.976], [9.77, 4.18, 15.494], [3.812, 4.471, 21.398], [0.315, 0.474, 22.966], [9.09, 0.569, 19.546], [7.489, 8.689, 17.606], [4.075, 6.295, 18.122], [0.313, 4.472, 21.396], [5.564, 4.439, 23.351], [7.315, 4.473, 21.396], [2.094, 8.523, 19.719], [0.315, 1.949, 21.587], [9.067, 9.683, 23.331], [2.063, 6.88, 23.396], [4.999, 10.329, 14.234], [3.815, 7.194, 21.581], [0.314, 7.194, 21.579], [9.065, 8.31, 21.863], [9.937, 5.311, 17.724], [9.091, 3.236, 19.747], [2.066, 3.063, 21.883], [9.066, 1.623, 23.404], [7.314, 7.194, 21.58], [7.316, 1.949, 21.588], [3.775, 4.462, 14.532], [7.446, 3.232, 17.834], [0.336, 4.434, 19.304], [5.567, 1.623, 23.405], [2.066, 9.686, 23.331], [2.161, 3.374, 19.766], [8.934, 8.545, 19.736], [3.81, 9.719, 21.378], [5.082, 1.986, 15.884], [2.279, 3.672, 14.1], [0.239, 8.132, 17.945], [2.812, 0.071, 13.352], [3.963, 3.438, 15.877], [0.666, 4.086, 13.399], [3.565, 8.706, 17.632], [9.599, 6.316, 13.124], [5.801, 7.627, 15.567], [9.641, 3.256, 14.021], [4.878, 5.497, 11.068], [7.279, 9.945, 16.364], [4.296, 3.718, 17.566], [3.994, 6.77, 11.866], [7.634, 6.272, 13.935], [7.495, 0.776, 17.528], [5.226, 8.528, 14.152], [9.644, 1.506, 14.031], [9.017, 6.729, 16.024]]}, "run_times": ["melt and quench of 2 cells with the learned potential PET-MAD, 64 runs (163 atoms): 1,989 to 5,285 s each on 4 vCPUs (AMD EPYC, Intel Xeon).", "r²SCAN relaxation, 127 runs (163 atoms): 100 to 832 s each on 16 vCPUs (AMD EPYC, Intel Xeon).", "HSE06 single point, 4 runs (163 atoms): 403 to 799 s each on 16 vCPUs (AMD EPYC, Intel Xeon)."]}